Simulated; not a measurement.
{"material": "amorphous SiO₂/largely crystalline HfO₂ with an oxide layer of 75% Sn and 25% Nd", "family": "dipole layers between amorphous silica and largely crystalline hafnia", "design": {"dopant": "Sn", "codopant": "Nd", "share": 25}, "added_cations_1e14_per_cm2": {"Nd": 1.81, "Sn": 5.44}, "method": "Learned potentials made this structure. NEP89 quenched the two films, and PET-MAD relaxed them, and then, with every mass set to 25 u, melted the middle of the stack at 5000 K, held it at 3200 K for 4.5 ps, cooled it to 1400 K in 9 ps and then to 100 K, and relaxed it. r²SCAN in our DFT code at 500 eV (PAW, Γ point, dipole correction) then relaxed it for up to 12 steps, towards 0.12 eV/Å. Atoms tagged 0 stayed where the potentials put them, and those tagged 2 moved as one body. The undoped stacks' and crystalline oxides' values were calculated beforehand in our DFT code, with the same PAW files. A threshold shift is the vacuum step of a blank, which is the same stack with a layer of HfO₂, less this stack's. The learned potential is poor for open 4f shells, so it melted La in place of Nd, and only the DFT relaxation tells the two apart. There Nd is trivalent, with its 4f electrons held in the core, so their levels are left out of the gap.", "check_against_measurements": "This method missed its check: for six elements, differences between mean shifts were 0.32 V off, where 0.25 was allowed and predicting no change gives 0.44. That supports a large change's direction, and not its size. The other quantities are unchecked. No measured shift was compared for Nd. No measured shift was compared for Sn.", "limits": "There is no silicon channel, gate metal or fixed charge, and the layer was put at the interface by hand. The potentials have no explicit long-range electrostatics. PET-MAD's energies favour large dipoles more than r²SCAN's do, so it probably exaggerates differences between layers. The slab's free faces can set its gap. The melt's height is fixed by an assumed volume for each oxide, which the added thickness mostly repeats.", "note": "This is one small glass. Its step scatters from glass to glass by 0.6 to 1.2 V, depending on the layer, so only the mean of many is a prediction. A state's shares are as our DFT code divides it among the atoms, and another division would give other shares.", "caution": "Some of these results are doubtful; see the notes after them.", "zero_of_the_shifts": "The blank only adds HfO₂ to HfO₂, which should shift nothing, yet its vacuum step lies 0.26 ± 0.05 V from that of the stack with no layer, for an unknown cause. So the zero of these shifts is unsure by about that much, and those from the blank were mostly more negative than the measured ones. This layer's mean shift is negative from the blank and positive from the stack with no layer, so the calculation doesn't show which way it moves a threshold.", "threshold_shift_of_all_cells_V": {"mean": -0.174, "standard_error": 0.07, "cells": 122, "mean_from_the_stack_with_no_layer": 0.072}, "r2SCAN": {"vacuum_step_hafnia_less_silica_eV": -1.196, "slab_gap_eV": 3.332, "highest_filled_state_shares": {"Si": 0.0, "O": 0.96, "Hf": 0.04, "Sn": 0.0, "Nd": 0.0}, "lowest_empty_state_shares": {"Si": 0.02, "O": 0.6, "Hf": 0.08, "Sn": 0.29, "Nd": 0.01}, "threshold_shift_V": -0.779, "largest_force_left_eV_per_angstrom": 0.088, "dopants": {"Nd": {"effective_coordination_number": 5.48, "oxygen_bond_angstrom": 2.417, "share_of_its_oxygens_on_Si": 0.75, "share_of_its_oxygens_on_Hf": 0.38}, "Sn": {"effective_coordination_number": 5.34, "oxygen_bond_angstrom": 2.028, "share_of_its_oxygens_on_Si": 0.37, "share_of_its_oxygens_on_Hf": 0.67}}, "Si_O_Si_bridges": 39, "oxygens_on_one_Si": 18, "O_O_bonds": 0}, "structure_from_the_learned_potentials": {"cell_angstrom": [10.5, 10.5, 30.0], "elements": "Si Si O O O Si O Si Si O O Si O O Si O O O O O O Si O O Si Si Si Si O O O Si O O O O Si O Si O O O O O Si O O O Si O O Si O Si O O Si O O O Si O Si O O O O O Si O Si O O O O Hf O Hf O Hf O O Hf O Hf Hf O O Hf O O O Hf O Hf O Hf O O O Hf O Hf O Hf Hf O Hf O O O O O O O O O O O O Hf O O O O Hf Hf O O Hf O O O Hf Hf Hf O Hf O O Hf O O O O O O Sn O Sn O Sn Nd O Nd O O O Sn O O O O Sn O Sn O", "tags": "01101100010001111011011010111101100111011111110010010011101000001100010021211111222212222112121221111122111221211121212122121212122221222111221111111111111111111111111", "positions_angstrom": [[5.265, 9.789, 6.539], [7.454, 5.856, 9.526], [0.754, 5.904, 11.171], [4.364, 3.748, 6.944], [8.623, 5.657, 10.658], [1.086, 5.855, 12.793], [2.082, 4.79, 7.595], [4.171, 7.804, 8.553], [0.012, 1.104, 7.266], [5.866, 8.103, 12.455], [4.382, 6.175, 8.272], [0.307, 8.926, 6.275], [2.952, 1.602, 7.749], [9.417, 3.138, 14.13], [9.372, 7.884, 15.715], [9.766, 3.737, 11.654], [7.601, 4.876, 13.069], [5.263, 8.869, 7.917], [2.036, 4.599, 13.057], [1.558, 0.3, 15.36], [6.665, 4.502, 9.065], [5.647, 8.198, 10.87], [1.777, 2.935, 9.477], [0.81, 10.486, 6.378], [2.856, 10.401, 14.519], [8.231, 9.89, 6.512], [4.625, 5.44, 16.672], [6.626, 0.418, 11.29], [4.976, 3.816, 16.93], [2.717, 0.292, 12.946], [0.596, 0.721, 8.764], [9.162, 4.307, 13.076], [10.042, 5.654, 13.376], [3.448, 6.298, 5.903], [4.139, 8.991, 5.613], [8.748, 8.743, 16.977], [3.508, 1.105, 11.792], [7.18, 1.715, 10.424], [2.056, 1.378, 9.082], [6.497, 6.932, 10.261], [9.297, 8.292, 10.09], [4.621, 6.189, 18.154], [6.437, 9.557, 10.377], [8.306, 3.639, 16.816], [10.088, 4.922, 10.58], [3.428, 2.677, 12.115], [1.498, 8.148, 5.484], [10.365, 4.466, 9.071], [3.371, 3.759, 13.339], [6.758, 9.815, 5.853], [2.825, 8.132, 7.694], [6.342, 3.073, 9.928], [8.307, 6.558, 8.364], [2.994, 7.885, 6.087], [4.188, 8.078, 10.15], [2.857, 0.728, 10.337], [6.208, 3.991, 12.942], [8.932, 0.849, 6.903], [3.654, 4.041, 19.151], [9.318, 9.075, 5.585], [3.603, 5.219, 7.164], [0.397, 2.699, 7.156], [4.455, 2.186, 7.551], [5.073, 0.924, 6.714], [5.085, 0.673, 11.866], [3.414, 8.87, 14.568], [5.297, 2.321, 8.95], [10.45, 8.149, 7.693], [1.056, 3.74, 8.264], [7.509, 10.424, 12.548], [9.045, 8.014, 8.522], [8.076, 9.159, 7.945], [2.003, 5.644, 24.457], [9.132, 6.31, 16.058], [8.999, 5.644, 24.453], [7.237, 0.526, 20.469], [1.688, 7.134, 13.499], [3.878, 5.72, 20.335], [3.984, 9.33, 19.136], [5.501, 3.09, 19.108], [8.992, 2.835, 24.513], [1.998, 0.394, 24.463], [0.25, 1.686, 24.091], [0.254, 0.432, 22.507], [8.899, 3.206, 19.219], [9.005, 9.523, 22.993], [9.004, 0.395, 24.464], [0.249, 3.158, 22.704], [3.751, 6.934, 24.089], [4.173, 0.616, 15.2], [5.477, 7.058, 20.331], [5.5, 8.084, 24.516], [7.177, 5.902, 20.417], [5.496, 0.394, 24.449], [3.872, 0.486, 20.334], [7.258, 0.427, 22.506], [2.002, 4.272, 22.985], [8.901, 4.487, 20.825], [1.895, 4.584, 20.864], [0.118, 4.608, 18.938], [7.681, 10.489, 17.308], [5.525, 9.916, 20.992], [8.996, 4.269, 22.987], [7.237, 5.68, 22.507], [0.3, 6.015, 20.38], [1.764, 3.3, 19.177], [4.765, 4.644, 13.328], [5.494, 4.274, 22.989], [2.003, 2.836, 24.514], [7.399, 6.975, 18.482], [2.001, 8.086, 24.515], [2.014, 2.466, 17.208], [2.278, 6.918, 20.091], [8.969, 1.808, 20.663], [7.255, 8.404, 22.704], [6.771, 0.969, 15.813], [5.496, 5.642, 24.467], [9.033, 9.7, 20.9], [3.739, 0.425, 22.502], [3.244, 3.055, 14.757], [5.501, 9.515, 22.986], [5.493, 2.834, 24.514], [1.895, 9.707, 20.785], [3.752, 8.4, 22.696], [7.023, 9.463, 19.065], [3.746, 1.685, 24.083], [3.828, 2.187, 16.406], [3.748, 3.148, 22.688], [5.566, 4.481, 20.822], [7.25, 6.933, 24.091], [0.254, 8.404, 22.694], [0.255, 5.681, 22.502], [7.243, 3.154, 22.694], [0.192, 0.554, 20.255], [0.254, 6.938, 24.085], [2.002, 9.522, 22.987], [3.755, 5.677, 22.505], [5.406, 8.149, 18.349], [2.049, 1.76, 20.379], [0.462, 8.13, 15.763], [7.246, 1.688, 24.085], [9.006, 8.084, 24.516], [7.271, 1.755, 18.664], [8.533, 8.387, 14.418], [2.95, 8.043, 17.221], [0.048, 2.104, 18.703], [6.076, 9.124, 16.742], [2.287, 7.443, 15.417], [5.522, 1.826, 20.632], [8.897, 8.448, 19.134], [0.23, 7.653, 18.98], [2.067, 8.578, 18.922], [5.955, 9.589, 14.381], [5.974, 3.705, 11.358], [8.452, 8.061, 12.111], [6.506, 2.729, 13.902], [7.167, 4.472, 18.862], [6.016, 6.003, 16.01], [0.586, 0.948, 16.97], [9.255, 1.052, 16.227], [8.917, 6.987, 20.58], [4.346, 1.539, 18.382], [1.387, 10.402, 18.441], [8.001, 2.411, 15.245], [9.383, 10.414, 18.649], [7.651, 5.52, 17.012], [3.317, 5.731, 15.786]]}, "structure_after_r2SCAN": {"cell_angstrom": [10.5, 10.5, 30.0], "elements": "Si Si O O O Si O Si Si O O Si O O Si O O O O O O Si O O Si Si Si Si O O O Si O O O O Si O Si O O O O O Si O O O Si O O Si O Si O O Si O O O Si O Si O O O O O Si O Si O O O O Hf O Hf O Hf O O Hf O Hf Hf O O Hf O O O Hf O Hf O Hf O O O Hf O Hf O Hf Hf O Hf O O O O O O O O O O O O Hf O O O O Hf Hf O O Hf O O O Hf Hf Hf O Hf O O Hf O O O O O O Sn O Sn O Sn Nd O Nd O O O Sn O O O O Sn O Sn O", "tags": "01101100010001111011011010111101100111011111110010010011101000001100010021211111222212222112121221111122111221211121212122121212122221222111221111111111111111111111111", "positions_angstrom": [[5.265, 9.789, 6.539], [7.437, 5.865, 9.511], [0.645, 5.944, 11.144], [4.364, 3.748, 6.944], [8.555, 5.632, 10.671], [1.055, 5.843, 12.729], [2.082, 4.79, 7.595], [4.171, 7.804, 8.553], [0.012, 1.104, 7.266], [5.848, 8.062, 12.414], [4.382, 6.175, 8.272], [0.307, 8.926, 6.275], [2.952, 1.602, 7.749], [9.384, 2.992, 14.108], [9.125, 7.744, 15.662], [9.747, 3.714, 11.639], [7.612, 4.789, 13.109], [5.263, 8.869, 7.917], [2.112, 4.657, 12.851], [1.756, 0.412, 15.504], [6.665, 4.502, 9.065], [5.619, 8.194, 10.836], [1.782, 2.934, 9.475], [0.81, 10.486, 6.378], [2.862, 10.349, 14.455], [8.231, 9.89, 6.512], [4.381, 5.272, 16.548], [6.588, 0.413, 11.305], [4.591, 3.636, 16.864], [2.622, 0.225, 12.895], [0.596, 0.721, 8.764], [9.173, 4.219, 13.1], [10.105, 5.511, 13.457], [3.448, 6.298, 5.903], [4.139, 8.991, 5.613], [8.5, 8.575, 16.939], [3.472, 1.049, 11.778], [7.137, 1.721, 10.467], [2.056, 1.378, 9.082], [6.465, 6.952, 10.202], [9.295, 8.283, 10.082], [4.363, 6.035, 18.018], [6.451, 9.543, 10.384], [8.097, 3.454, 16.758], [10.025, 4.917, 10.571], [3.434, 2.619, 12.088], [1.498, 8.148, 5.484], [10.365, 4.466, 9.071], [3.339, 3.733, 13.278], [6.758, 9.815, 5.853], [2.825, 8.132, 7.694], [6.323, 3.088, 9.932], [8.307, 6.558, 8.364], [2.994, 7.885, 6.087], [4.155, 8.1, 10.145], [2.85, 0.695, 10.314], [6.204, 3.939, 12.938], [8.932, 0.849, 6.903], [3.301, 3.915, 19.098], [9.318, 9.075, 5.585], [3.603, 5.219, 7.164], [0.397, 2.699, 7.156], [4.455, 2.186, 7.551], [5.073, 0.924, 6.714], [5.038, 0.586, 11.865], [3.319, 8.806, 14.583], [5.297, 2.321, 8.95], [10.45, 8.149, 7.693], [1.056, 3.74, 8.264], [7.485, 10.4, 12.549], [9.045, 8.014, 8.522], [8.076, 9.159, 7.945], [1.629, 5.474, 24.386], [8.912, 6.166, 16.023], [8.625, 5.474, 24.383], [6.858, 0.358, 20.395], [1.609, 7.166, 13.398], [3.55, 5.57, 20.283], [3.644, 9.162, 19.062], [5.128, 2.936, 18.991], [8.618, 2.664, 24.442], [1.624, 0.223, 24.392], [-0.124, 1.515, 24.02], [-0.12, 0.262, 22.437], [8.549, 3.024, 19.145], [8.632, 9.352, 22.923], [8.63, 0.225, 24.394], [-0.125, 2.988, 22.634], [3.377, 6.763, 24.018], [4.198, 0.606, 15.007], [5.14, 6.888, 20.241], [5.126, 7.913, 24.446], [6.844, 5.713, 20.34], [5.122, 0.223, 24.379], [3.509, 0.326, 20.246], [6.885, 0.256, 22.436], [1.628, 4.101, 22.915], [8.5, 4.302, 20.754], [1.528, 4.432, 20.81], [-0.253, 4.456, 18.898], [7.439, 10.32, 17.248], [5.16, 9.747, 20.915], [8.622, 4.099, 22.917], [6.863, 5.51, 22.436], [-0.044, 5.861, 20.32], [1.418, 3.166, 19.152], [4.761, 4.554, 13.372], [5.12, 4.103, 22.919], [1.629, 2.665, 24.443], [7.11, 6.796, 18.415], [1.627, 7.916, 24.444], [1.642, 2.474, 17.142], [1.943, 6.746, 20.007], [8.598, 1.636, 20.593], [6.881, 8.234, 22.634], [6.744, 0.723, 15.624], [5.122, 5.471, 24.397], [8.667, 9.526, 20.844], [3.365, 0.254, 22.431], [3.014, 3.024, 14.667], [5.128, 9.345, 22.915], [5.12, 2.664, 24.443], [1.526, 9.531, 20.71], [3.378, 8.23, 22.626], [6.69, 9.289, 19.001], [3.372, 1.514, 24.012], [3.427, 2.022, 16.283], [3.374, 2.978, 22.618], [5.224, 4.311, 20.737], [6.876, 6.763, 24.02], [-0.12, 8.234, 22.624], [-0.119, 5.511, 22.431], [6.87, 2.984, 22.624], [-0.17, 0.391, 20.207], [-0.12, 6.767, 24.014], [1.629, 9.351, 22.917], [3.381, 5.507, 22.435], [5.091, 7.994, 18.279], [1.702, 1.604, 20.324], [0.211, 8.061, 15.61], [6.872, 1.517, 24.014], [8.632, 7.913, 24.446], [6.927, 1.57, 18.562], [8.24, 8.25, 14.393], [2.622, 7.891, 17.168], [-0.276, 1.941, 18.673], [5.812, 8.961, 16.674], [2.08, 7.386, 15.331], [5.148, 1.66, 20.512], [8.559, 8.279, 19.097], [-0.106, 7.505, 18.944], [1.727, 8.418, 18.856], [5.86, 9.423, 14.363], [5.948, 3.739, 11.346], [8.327, 8.188, 12.051], [6.478, 2.617, 13.815], [6.824, 4.293, 18.75], [5.817, 5.721, 15.899], [0.385, 0.878, 16.939], [9.126, 0.851, 16.129], [8.574, 6.815, 20.533], [3.944, 1.391, 18.278], [1.07, 10.251, 18.378], [7.924, 2.239, 15.148], [9.043, 10.26, 18.623], [7.425, 5.345, 16.952], [3.135, 5.677, 15.617]]}, "notes_on_the_results": {"known_limit": "Where our DFT code holds a lanthanide's 4f shell in the core, it uses pslibrary's PAW files with an added f projector. That projector was set by agreement with VASP, so a repeat in VASP isn't wholly independent. "}, "run_times": ["melt and quench of 2 cells with the learned potential PET-MAD, 64 runs (167 atoms): 2,183 to 5,127 s each on 4 vCPUs (AMD EPYC, Intel Xeon).", "r²SCAN relaxation in our DFT code, 128 runs (167 atoms): 126 to 1,354 s each on 16 vCPUs (AMD EPYC, Intel Xeon).", "HSE06 single point in our DFT code, 3 runs (167 atoms): 932 to 1,155 s each on 16 vCPUs (Intel Xeon)."]}